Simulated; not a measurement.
{"formula": "TaMnRuPt", "space_group": "Pmmm", "property": "magnetic moments under pressure", "method": {"name": "r²SCAN, from cells of slightly less and more volume with the shape and atoms relaxed, at 0 K", "program": "dft", "known_error": "In our tests of r²SCAN on three strongly magnetic metals, the net moment's fall with pressure was within 12% of the measured one in two of them, but three times too small in YFe₂, and in 29 crystals whose d ln m/d ln V was 1 or more, another meta-GGA found no magnetic order in half, and typically differed by a factor of two in the rest."}, "notes": ["The values leave out spin–orbit coupling.", "The remaining notes are on the crystal's structure and ground state.", "r²SCAN can give a metal moments that are too large, or that the real one lacks, and can choose the wrong order."], "caution": "The crystal's structure or ground state is in some doubt; see the notes after the results.", "values": {"log_moment_slope_with_log_volume": 0.83, "hydrostatic_bulk_modulus_GPa": 225}, "structure": {"cell": {"a": 3.641, "b": 3.923, "c": 4.191}, "sites": [["Ta", "1a", 0, 0, 0], ["Mn", "1g", 0, 0.5, 0.5], ["Ru", "1f", 0.5, 0.5, 0], ["Pt", "1d", 0.5, 0, 0.5]], "relaxed_in": "r²SCAN", "starting_structure": "a calculated one from the Alexandria database"}, "ground_state": {"method": "r²SCAN", "program": "dft", "energy_above_hull_meV_per_atom": 86, "magnetic_order": "antiferromagnetic"}, "notes_on_the_results": {"notes": ["With 2% less and more volume (steps of 0.02 in ln V), and the shape and atoms relaxed, in the same magnetic order, the pressure changes by +4.72 and −4.28 GPa, which is a bulk modulus of 225 GPa. Each 1% of volume changes a by 0.14%, b by 0.41% and c by 0.46%.", "The integral of the spin density's size, which is 1.12 μB per atom, changes by −1.70% when squeezed and by +1.62% when stretched, so d ln m/d ln V is 0.83.", "The remaining notes are on the crystal's structure and ground state.", "In its magnetic order, a distortion shifts atoms by up to 0.02 Å, which is averaged out in the structure that is given."]}, "run_times": {"this_property": ["r²SCAN relaxation in a fixed cell, 6 runs (16 atoms, 360 k-points, spin-polarised): from 40 s (1 step) to 74 s (3 steps) on 16 vCPUs (AMD EPYC), summing to 6.0 min."]}}